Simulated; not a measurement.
{"formula": "RhPd2Sn4", "space_group": "C2/m", "property": "electric field gradients and quadrupole couplings", "method": {"name": "r²SCAN", "program": "our DFT code", "known_error": "In our tests on 74 crystals, 83 quadrupole couplings of various elements lay typically 10% from the measured ones, and within 25% four times in five, though small ones can be far off."}, "notes": ["The gradients are for atoms at rest. Vzz is the tensor's principal value of largest size. A coupling is the size of eQVzz/h, for the isotope's tabulated quadrupole moment Q (Stone, IAEA, INDC(NDS)-0833, 2021). A site's number counts its element's sites in the structure's order.", "Spin–orbit coupling is left out, which can move the gradients at and beside Sn. In our tests it moved some heavy elements' by next to nothing, and Bi's in Bi₂Se₃ by over half.", "The gradient at Pd is what is left of large parts that cancel. In our repeats of gradients over 0.3 × 10²¹ V/m² that passed our other checks, our DFT code's and VASP's sizes differed by over a quarter at 3 of 36 sites of Pd and 12 of 55 of Pt."], "caution": "Some of these results are doubtful; see the notes after them.", "values": {"sites": {"Rh": {"Vzz_1e21_V_per_m2": 5.01, "asymmetry": 0.35}, "Pd": {"Vzz_1e21_V_per_m2": 4.45, "asymmetry": 0.87, "Vzz_axis": "along b", "isotope": "105Pd", "quadrupole_coupling_size_MHz": 71.0, "highest_NQR_line_MHz": 19.2}, "Sn1": {"Vzz_1e21_V_per_m2": 17.5, "asymmetry": 0.36}, "Sn2": {"Vzz_1e21_V_per_m2": 13.0, "asymmetry": 0.78}}}, "structure": {"cell": {"a": 13.35, "b": 3.624, "c": 6.675, "beta": 116.48}, "sites": [["Rh", "2a", 0, 0, 0], ["Pd", "4i", 0.2524, 0, 0.299], ["Sn", "4i", 0.0941, 0, 0.4465], ["Sn", "4i", 0.3641, 0, 0.0409]], "relaxed_in": "r²SCAN", "starting_structure": "a calculated one from the Alexandria database"}, "ground_state": {"method": "r²SCAN", "program": "our DFT code", "energy_above_hull_meV_per_atom": 67, "magnetic_order": "none"}, "notes_on_the_results": {"notes": ["By Löwdin's projections, Pd's d orbitals hold 9.33 electrons, and dxy + dx²−y² − (dxz + dyz)/2 − dz² is −0.05, with z along the axis of Vzz. These counts move charge from anions to cations, so they compare only between sites with like neighbours, and to about 0.03 electron. A positive imbalance makes Vzz more positive, but uneven p orbitals, which aren't counted, often outweigh it.", "At Rh, Sn1 and Sn2, a coarser mesh of k-points may change the gradient by up to a quarter, or by 0.04 × 10²¹ V/m² where it is small.", "Where the asymmetry is near 1, Vzz's sign and axis say little."]}, "run_times": {"this_property": ["Our DFT code, r²SCAN single point with electric field gradients, 2 runs (7 atoms): 9 s (1,470 k-points) and 18 s (2,940 k-points) on 16 vCPUs (AMD EPYC).", "Our DFT code, r²SCAN single point (7 atoms, 648 k-points): 23 s on 16 vCPUs (Intel Xeon).", "Together these used 13 vCPU-minutes."]}}